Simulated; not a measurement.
{"formula": "SrZn(CO3)2", "space_group": "R-3", "property": "refractive index and optical absorption", "method": {"name": "r²SCAN by independent particles, moved to HSE06's gap, without excitons, local fields, phonons or spin–orbit coupling", "program": "dft", "known_error": "In our tests on 54 crystals with direct gaps over 1.2 eV, it missed the refractive index measured below the gap by 3% on average, while Abbe numbers were about a quarter too high, and absorption near the edge was often only half the measured."}, "notes": ["Local fields, which are strong in a molecule or a molecular ion, would lower the index most along its bonds, and can halve the birefringence, though they hardly changed a carbonate's.", "The onsets share the error of HSE06's gap. In our tests on 19 crystals other than halides to which it gave over 6 eV, HSE06 missed the measured gap, mostly an edge of absorption, by 0.65 eV on average, and was usually too narrow.", "Coordinates of k are in the reciprocal axes of the conventional cell.", "The remaining notes are on the crystal's structure and ground state.", "The gap in r²SCAN is typically 20 to 30% too narrow, by our tests."], "values": {"refractive_index_at_long_wavelengths": 1.67, "electronic_permittivity": 2.79, "refractive_index_at_589_nm": 1.69, "refractive_index_at_589_nm_by_polarisation": {"across c": 1.75, "along c": 1.56}, "birefringence_at_long_wavelengths": 0.172, "birefringence_at_589_nm": 0.181, "abbe_number": 63, "onset_of_direct_absorption_at_1_per_μm_eV": 6.8, "onset_above_band_gap_eV": 0.71, "onset_of_direct_absorption_at_10_per_μm_eV": 7.45, "direct_absorption_at_589_nm_per_μm": 0, "efficiency_of_an_ideal_solar_cell_0.5_μm_thick_by_direct_absorption_percent": 0.0}, "structure": {"cell": {"a": 4.907, "c": 16.633}, "sites": [["Sr", "3a", 0, 0, 0], ["Zn", "3b", 0, 0, 0.5], ["C", "6c", 0, 0, 0.239], ["O", "18f", 0.0503, 0.2836, 0.241]], "relaxed_in": "r²SCAN", "starting_structure": "a calculated one, made by putting other elements into a structure from the Materials Project or the Crystallography Open Database and relaxing it with the learned potential PET-OMat"}, "ground_state": {"method": "r²SCAN", "program": "dft", "energy_above_hull_meV_per_atom": 23, "magnetic_order": "none"}, "notes_on_the_results": {"notes": ["Every transition is moved up by 1.36 eV, which makes the least direct gap 6.80 eV, as in HSE06. The band gap in HSE06 is 6.10 eV, and without phonons nothing is absorbed between the two.", "The transition across r²SCAN's least direct gap, at a point near k = (0.02, 0.07, 1.22), is weak: its Kane energy 2|p|²/m is 0.15 eV, as a mean over polarisations (0.12 across c and 0.21 along c). The first transition at that point whose mean Kane energy is 1 eV or more lies 0.94 eV higher.", "The polarisations' onsets lie close together: their spread, from where one reaches 1 per μm to where all do, is 0.02 eV.", "Up to 14 eV, the mean ε₂, smoothed, has peaks of 3.2 at 9.3 eV and 2.4 at 11.1 eV."]}, "run_times": {"this_property": ["HSE06 single point with band energies (10 atoms, 4×4×4 k-mesh, bands at 1 k-point): 12 s on 16 vCPUs (AMD EPYC).", "r²SCAN single point with independent-particle optics, 2 runs (10 atoms, 196 k-points): 11 s (1 k-point for the optics, 24 empty bands) and 2.0 min (33 empty bands) on 4 vCPUs (AMD EPYC).", "Together these used 12 vCPU-minutes."]}}